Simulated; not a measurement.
{"formula": "SrBi2TiO6", "space_group": "R3", "property": "spin–orbit splittings at the band edges", "method": {"name": "r²SCAN with spin–orbit coupling", "program": "dft", "known_error": "In our tests on 11 semiconductors with no atom heavier than tellurium, r²SCAN's split-off energies were typically 5% under the measured ones (in Carrier and Wei, arXiv:cond-mat/0403409), while its gaps are usually too narrow, and its spin splittings have had only one test against measurement (Sakano et al., arXiv:1205.3005)."}, "notes": ["The bands, and so the gap, were made self-consistent with spin–orbit coupling, with no atom moved.", "Coordinates of k are in the reciprocal axes of the conventional cell.", "The remaining notes are on the crystal's structure and ground state.", "With spin–orbit coupling a gap in r²SCAN is usually too narrow, so it needn't be nearer the real one than the gap without."], "values": {"r²SCAN_gap_without_the_coupling_eV": 3.23, "r²SCAN_gap_with_the_coupling_eV": 2.61, "valence_top_at": "near k = (0.63, −0.42, 0.54)", "conduction_bottom_at": "near k = (0.17, 0.29, 1.13)", "valence_spin_splitting_meV": 22, "conduction_spin_splitting_meV": 460}, "structure": {"cell": {"a": 5.907, "c": 14.801}, "sites": [["Sr", "3a", 0, 0, 0], ["Bi", "3a", 0, 0, 0.2251], ["Bi", "3a", 0, 0, 0.7203], ["Ti", "3a", 0, 0, 0.5098], ["O", "9b", 0.0791, 0.6718, 0.2797], ["O", "9b", 0.0882, 0.3498, 0.1209]], "relaxed_in": "r²SCAN", "starting_structure": "a calculated one from the Alexandria database"}, "ground_state": {"method": "r²SCAN", "program": "dft", "energy_above_hull_meV_per_atom": 130, "magnetic_order": "none"}, "notes_on_the_results": {"notes": ["Without the coupling, neither edge is a threefold level that lies clear of the other bands, so no split-off energy is given.", "Spins at the valence edge: the band's two branches lie 22 meV apart. The edge is a valley away from the k-points at which time reversal makes them meet, so it has no linear coefficient. Of such points the band comes nearest to the edge at the zone-boundary point k = (0, 0.5, 1), 125 meV lower, near which its branches part by 2αk, with α of 0.11 eV Å roughly along [0 3 −1], under 0.05 roughly along [3 1 −1], and next to nothing at right angles to both.", "Spins at the conduction edge: the band's two branches lie 458 meV apart. The edge is a valley away from the k-points at which time reversal makes them meet, so it has no linear coefficient. Of such points the band comes nearest to the edge at the zone-boundary point k = (0, 0.5, 1), 193 meV higher, near which its branches part by 2αk, with α of 1.39 eV Å roughly along [1 −1 0], 0.31 roughly along [1 1 0], and 0.18 at right angles to both.", "The remaining notes are on the crystal's structure and ground state.", "Without spin–orbit coupling, a wide gap in r²SCAN of an oxide of Bi is typically within about 10% of the measured edge of absorption."]}, "run_times": {"this_property": ["r²SCAN+SOC single point with band energies (10 atoms, 4×4×4 k-mesh, with a search for the band edges over many further k-points): 17 s on 16 vCPUs (AMD EPYC)."]}}